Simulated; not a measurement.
{"material": "β-Al₀.₂₅In₀.₂₅Ga₁.₅O₃/β-Al₀.₅In₀.₂₅Ga₁.₂₅O₃ on β-Al₀.₅Ga₁.₅O₃(−201)", "family": "junctions of β-Ga₂O₃'s alloys", "design": {"substrate": "beta-Al0.5Ga1.5O3", "face": "-201", "first": "beta-Al0.25In0.25Ga1.5O3", "second": "beta-Al0.5In0.25Ga1.25O3"}, "junction": "β-Al₀.₂₅In₀.₂₅Ga₁.₅O₃/β-Al₀.₅In₀.₂₅Ga₁.₂₅O₃ on β-Al₀.₅Ga₁.₅O₃(−201)", "structure": "β-gallia", "substrate": "β-Al₀.₅Ga₁.₅O₃", "face": "(−201)", "method": {"program": "dft", "version": "0.2.0 for most permittivities and relaxations of superlattices", "settings": "PAW at 520 eV. Each layer is relaxed in r²SCAN as a strained bulk crystal. Its band edges are those of a dielectric-dependent hybrid, which is PBE0 with its share of exact exchange set once to the inverse of the layer's electronic permittivity in r²SCAN. r²SCAN adds the shifts from a finer k-mesh and from spin–orbit coupling. The potentials at the atoms of an r²SCAN superlattice line up the two layers, whose middles are held while the interfaces relax, and the barriers are the mean of its two interfaces'."}, "check_against_measurements": {"summary": "The barrier for electrons was compared with 10 measured junctions of β-(Al,Ga)₂O₃ on β-Ga₂O₃ (Bhuiyan et al., 2020, 2021 and 2023; Wakabayashi et al., 2018), each a valence offset from photoemission plus measured gaps, with up to 52% Al, which was rounded to eighths. Its mean error was 0.07 eV in a value and 0.12 eV in a change between two junctions, but nine of the ten come from one laboratory and are uncertain by 0.15 to 0.2 eV, and four are on (100), which isn't offered here since its calculated value depends by up to 0.2 eV on where the alloy's cell is cut. The barrier for holes, on which the type of alignment rests, failed its check, and the face's effect, alloys with In or more Al, other substrates and the gaps are unchecked.", "properties": {"barrier for electrons": {"bar": "met", "least_change_taken_as_resolved": "0.2 eV"}}, "failed": {"barrier for holes": "an error in a change of 0.133 eV, against a bar of 0.06 and 0.125 for predicting no change"}}, "warnings": "An alloy is one small ordered cell, the interfaces are undoped, and the atoms don't vibrate. Whether a layer could be grown, or would relax its strain, separate or take another structure, is untested.", "definitions": "The barrier for electrons is the second layer's conduction edge less the first's, and that for holes is the first's valence edge less the second's. Of the four methods, the last is the result, and the only one that the check against measurements speaks of. The substrate only sets the lattice in the plane. Strain is positive under tension, against a lattice that in an alloy is interpolated linearly between calculated ones.", "barriers_from_the_first_layer_into_the_second_eV": {"r²SCAN": {"electrons": 0.141, "holes": -0.064}, "HSE06": {"electrons": 0.124, "holes": -0.074}, "dielectric-dependent hybrid": {"electrons": 0.154, "holes": -0.028}, "that hybrid with spin–orbit coupling": {"electrons": 0.154, "holes": -0.027}}, "calculated_alignment": "between straddling and staggered, as one barrier is under 0.1 eV", "layers": [{"material": "β-Al₀.₂₅In₀.₂₅Ga₁.₅O₃", "is_an_ordered_model_of_an_alloy": true, "strains_along_the_cell_vectors_in_the_plane_percent": [-2.2, -2.05], "principal_strains_in_the_plane_percent": [-2.2, -2.05], "strain_along_the_growth_percent": 1.85, "mean_bonds_A": {"In–O": 2.125, "Al–O": 1.936, "Ga–O": 1.992, "Ga–O in tetrahedra": 1.838}, "electronic_permittivity_r2scan": 3.69, "share_of_exact_exchange": 0.271, "orbitals_of_the_edges_r2scan": {"valence": {"O 2p": 0.981, "Ga 4p": 0.006, "Ga 3d": 0.006}, "conduction": {"O 2s": 0.306, "O 2p": 0.039, "In 5s": 0.121, "Al 3s": 0.036, "Ga 4s": 0.477, "Ga 4p": 0.018}}, "gap_eV": {"r²SCAN": 3.034, "HSE06": 4.168, "dielectric-dependent hybrid": 5.115, "that hybrid with spin–orbit coupling": 5.115}, "structure_before_relaxing_A": {"symbols": ["O", "O", "O", "O", "O", "O", "O", "O", "O", "O", "O", "O", "In", "Al", "Ga", "Ga", "Ga", "Ga", "Ga", "Ga"], "cell": [[14.598322, 0.0, 0.0], [0.0, 3.007, 0.0], [3.492951, 0.0, 4.772063]], "positions": [[3.28348, 0.0, 1.035538], [10.582641, 1.5035, 1.035538], [12.958048, 0.0, 1.049854], [5.658887, 1.5035, 1.049854], [8.1664, 0.0, 1.264597], [15.465561, 1.5035, 1.264597], [9.924873, 0.0, 3.507466], [2.625712, 1.5035, 3.507466], [5.133225, 0.0, 3.722209], [12.432386, 1.5035, 3.722209], [14.807793, 0.0, 3.736525], [7.508632, 1.5035, 3.736525], [4.984387, 0.0, 0.028632], [12.283548, 1.5035, 0.028632], [13.106885, 0.0, 4.74343], [5.807724, 1.5035, 4.74343], [14.629259, 0.0, 1.837244], [7.330098, 1.5035, 1.837244], [3.462014, 0.0, 2.934819], [10.761175, 1.5035, 2.934819]]}, "structure_after_relaxing_A": {"symbols": ["O", "O", "O", "O", "O", "O", "O", "O", "O", "O", "O", "O", "In", "Al", "Ga", "Ga", "Ga", "Ga", "Ga", "Ga"], "cell": [[14.598322, 0.0, 0.0], [0.0, 3.007, 0.0], [3.412162, 0.0, 4.797897]], "positions": [[3.120455, 0.0, 1.09496], [10.644973, 1.5035, 0.961153], [12.889489, 0.0, 0.997253], [5.69747, 1.5035, 1.265976], [8.224488, 0.0, 1.238975], [15.34532, 1.5035, 1.316221], [10.029636, 0.0, 3.408619], [2.49129, 1.5035, 3.581324], [4.94873, 0.0, 3.808503], [12.480116, 1.5035, 3.688188], [14.803382, 0.0, 3.767895], [7.35272, 1.5035, 3.725737], [5.029129, 0.0, 0.015992], [12.29126, 1.5035, -0.020525], [13.084424, 0.0, 4.758728], [5.582962, 1.5035, 4.822995], [14.493935, 0.0, 1.908306], [7.388786, 1.5035, 1.883605], [3.324679, 0.0, 2.951821], [10.881594, 1.5035, 2.803248]]}}, {"material": "β-Al₀.₅In₀.₂₅Ga₁.₂₅O₃", "is_an_ordered_model_of_an_alloy": true, "strains_along_the_cell_vectors_in_the_plane_percent": [-1.75, -1.54], "principal_strains_in_the_plane_percent": [-1.75, -1.54], "strain_along_the_growth_percent": 1.39, "mean_bonds_A": {"In–O": 2.124, "Al–O": 1.944, "Ga–O": 1.984, "Ga–O in tetrahedra": 1.84}, "electronic_permittivity_r2scan": 3.59, "share_of_exact_exchange": 0.279, "orbitals_of_the_edges_r2scan": {"valence": {"O 2p": 0.977, "Ga 4p": 0.007, "Ga 3d": 0.005}, "conduction": {"O 2s": 0.295, "O 2p": 0.069, "In 5s": 0.135, "In 5p": 0.005, "Al 3s": 0.073, "Ga 4s": 0.41, "Ga 4p": 0.011}}, "gap_eV": {"r²SCAN": 3.111, "HSE06": 4.218, "dielectric-dependent hybrid": 5.241, "that hybrid with spin–orbit coupling": 5.242}, "structure_before_relaxing_A": {"symbols": ["O", "O", "O", "O", "O", "O", "O", "O", "O", "O", "O", "O", "In", "Al", "Ga", "Al", "Ga", "Ga", "Ga", "Ga"], "cell": [[14.598322, 0.0, 0.0], [0.0, 3.007, 0.0], [3.468182, 0.0, 4.738423]], "positions": [[3.278105, 0.0, 1.028238], [10.577266, 1.5035, 1.028238], [12.952599, 0.0, 1.042453], [5.653438, 1.5035, 1.042453], [8.159836, 0.0, 1.255682], [15.458997, 1.5035, 1.255682], [9.906668, 0.0, 3.482741], [2.607507, 1.5035, 3.482741], [5.113905, 0.0, 3.69597], [12.413066, 1.5035, 3.69597], [14.788398, 0.0, 3.710185], [7.489237, 1.5035, 3.710185], [4.984239, 0.0, 0.028431], [12.2834, 1.5035, 0.028431], [13.082265, 0.0, 4.709993], [5.783104, 1.5035, 4.709993], [14.619723, 0.0, 1.824293], [7.320562, 1.5035, 1.824293], [3.446781, 0.0, 2.91413], [10.745942, 1.5035, 2.91413]]}, "structure_after_relaxing_A": {"symbols": ["O", "O", "O", "O", "O", "O", "O", "O", "O", "O", "O", "O", "In", "Al", "Ga", "Al", "Ga", "Ga", "Ga", "Ga"], "cell": [[14.598322, 0.0, 0.0], [0.0, 3.007, 0.0], [3.426683, 0.0, 4.75661]], "positions": [[3.087823, -0.0, 1.067727], [10.659518, 1.5035, 0.954816], [12.916469, -0.0, 0.983586], [5.669453, 1.5035, 1.262247], [8.21935, 0.0, 1.249652], [15.397728, 1.5035, 1.254481], [10.025224, 0.0, 3.393516], [2.520798, 1.5035, 3.533904], [4.973101, -0.0, 3.83637], [12.481461, 1.5035, 3.673136], [14.82378, 0.0, 3.717821], [7.287075, 1.5035, 3.716145], [4.993609, 0.0, 0.012384], [12.310042, 1.5035, -0.031335], [13.107311, 0.0, 4.71962], [5.603959, 1.5035, 4.781271], [14.54762, -0.0, 1.851677], [7.365077, 1.5035, 1.870161], [3.374948, -0.0, 2.924922], [10.8857, 1.5035, 2.794]]}}], "superlattice": {"thicknesses_A": {"β-Al₀.₂₅In₀.₂₅Ga₁.₅O₃": 14.4, "β-Al₀.₅In₀.₂₅Ga₁.₂₅O₃": 14.3}, "atoms_held": [1, 4, 7, 10, 13, 16, 19, 22, 25, 28, 31, 34, 37, 40, 43, 46, 49, 52, 55, 58, 61, 64, 67, 70, 73, 76, 79, 82, 85, 88, 91, 94, 97, 100, 103, 106, 109, 112, 115, 118], "structure_before_relaxing_A": {"symbols": ["O", "O", "O", "O", "O", "O", "O", "O", "O", "O", "O", "O", "O", "O", "O", "O", "O", "O", "O", "O", "O", "O", "O", "O", "O", "O", "O", "O", "O", "O", "O", "O", "O", "O", "O", "O", "In", "In", "In", "Al", "Al", "Al", "Ga", "Ga", "Ga", "Ga", "Ga", "Ga", "Ga", "Ga", "Ga", "Ga", "Ga", "Ga", "Ga", "Ga", "Ga", "Ga", "Ga", "Ga", "O", "O", "O", "O", "O", "O", "O", "O", "O", "O", "O", "O", "O", "O", "O", "O", "O", "O", "O", "O", "O", "O", "O", "O", "O", "O", "O", "O", "O", "O", "O", "O", "O", "O", "O", "O", "In", "In", "In", "Al", "Al", "Al", "Ga", "Ga", "Ga", "Al", "Al", "Al", "Ga", "Ga", "Ga", "Ga", "Ga", "Ga", "Ga", "Ga", "Ga", "Ga", "Ga", "Ga"], "cell": [[14.598322, 0.0, 0.0], [0.0, 3.007, 0.0], [5.918213, 0.0, 28.663521]], "positions": [[3.120455, 0.0, 1.09496], [6.532617, 0.0, 5.892857], [9.944779, 0.0, 10.690754], [10.644973, 1.5035, 0.961153], [14.057135, 1.5035, 5.75905], [2.870975, 1.5035, 10.556947], [12.889489, 0.0, 0.997253], [1.703329, 0.0, 5.79515], [5.115491, 0.0, 10.593047], [5.69747, 1.5035, 1.265976], [9.109632, 1.5035, 6.063873], [12.521794, 1.5035, 10.86177], [8.224488, 0.0, 1.238975], [11.63665, 0.0, 6.036872], [15.048812, 0.0, 10.834769], [0.746998, 1.5035, 1.316221], [4.15916, 1.5035, 6.114118], [7.571322, 1.5035, 10.912015], [10.029636, 0.0, 3.408619], [13.441798, 0.0, 8.206516], [16.85396, 0.0, 13.004413], [2.49129, 1.5035, 3.581324], [5.903452, 1.5035, 8.379221], [9.315614, 1.5035, 13.177118], [4.94873, 0.0, 3.808503], [8.360892, 0.0, 8.6064], [11.773054, 0.0, 13.404297], [12.480116, 1.5035, 3.688188], [15.892278, 1.5035, 8.486085], [4.706118, 1.5035, 13.283982], [14.803382, 0.0, 3.767895], [3.617222, 0.0, 8.565792], [7.029384, 0.0, 13.363689], [7.35272, 1.5035, 3.725737], [10.764882, 1.5035, 8.523634], [14.177044, 1.5035, 13.321531], [5.029129, 0.0, 0.015992], [8.441291, 0.0, 4.813889], [11.853453, 0.0, 9.611786], [18.209473, 1.5035, 28.642996], [1.1051, 1.5035, 4.777372], [4.517262, 1.5035, 9.575269], [13.084424, 0.0, 4.758728], [16.496586, 0.0, 9.556625], [5.310426, 0.0, 14.354522], [5.582962, 1.5035, 4.822995], [8.995124, 1.5035, 9.620892], [12.407286, 1.5035, 14.418789], [14.493935, 0.0, 1.908306], [3.307775, 0.0, 6.706203], [6.719937, 0.0, 11.5041], [7.388786, 1.5035, 1.883605], [10.800948, 1.5035, 6.681502], [14.21311, 1.5035, 11.479399], [3.324679, 0.0, 2.951821], [6.736841, 0.0, 7.749718], [10.149003, 0.0, 12.547615], [10.881594, 1.5035, 2.803248], [14.293756, 1.5035, 7.601145], [3.107596, 1.5035, 12.399042], [13.324309, 0.0, 15.461418], [16.750992, 0.0, 20.218028], [5.579353, 0.0, 24.974638], [6.297682, 1.5035, 15.348507], [9.724365, 1.5035, 20.105117], [13.151048, 1.5035, 24.861727], [8.554633, 0.0, 15.377277], [11.981316, 0.0, 20.133887], [15.407999, 0.0, 24.890497], [15.905939, 1.5035, 15.655938], [4.7343, 1.5035, 20.412548], [8.160983, 1.5035, 25.169158], [3.857514, 0.0, 15.643343], [7.284197, 0.0, 20.399953], [10.71088, 0.0, 25.156563], [11.035892, 1.5035, 15.648172], [14.462575, 1.5035, 20.404782], [17.889258, 1.5035, 25.161392], [5.663388, 0.0, 17.787207], [9.090071, 0.0, 22.543817], [12.516754, 0.0, 27.300427], [12.757284, 1.5035, 17.927595], [16.183967, 1.5035, 22.684205], [19.61065, 1.5035, 27.440815], [15.209587, 0.0, 18.230061], [18.63627, 0.0, 22.986671], [7.464631, 0.0, 27.743281], [8.119625, 1.5035, 18.066827], [11.546308, 1.5035, 22.823437], [14.972991, 1.5035, 27.580047], [10.461944, 0.0, 18.111512], [13.888627, 0.0, 22.868122], [17.31531, 0.0, 27.624732], [17.523561, 1.5035, 18.109836], [6.351922, 1.5035, 22.866446], [9.778605, 1.5035, 27.623056], [15.230095, 0.0, 14.406075], [4.058456, 0.0, 19.162685], [7.485139, 0.0, 23.919295], [7.948206, 1.5035, 14.362356], [11.374889, 1.5035, 19.118966], [14.801572, 1.5035, 23.875576], [8.745475, 0.0, 19.113311], [12.172158, 0.0, 23.869921], [15.598841, 0.0, 28.626531], [15.840445, 1.5035, 19.174962], [19.267128, 1.5035, 23.931572], [2.177276, 1.5035, 0.024661], [10.185784, 0.0, 16.245368], [13.612467, 0.0, 21.001978], [17.03915, 0.0, 25.758588], [17.601563, 1.5035, 16.263852], [6.429924, 1.5035, 21.020462], [9.856607, 1.5035, 25.777072], [13.611434, 0.0, 17.318613], [17.038117, 0.0, 22.075223], [5.866478, 0.0, 26.831833], [6.523864, 1.5035, 17.187691], [9.950547, 1.5035, 21.944301], [13.37723, 1.5035, 26.700911]]}, "structure_after_relaxing_A": {"symbols": ["O", "O", "O", "O", "O", "O", "O", "O", "O", "O", "O", "O", "O", "O", "O", "O", "O", "O", "O", "O", "O", "O", "O", "O", "O", "O", "O", "O", "O", "O", "O", "O", "O", "O", "O", "O", "In", "In", "In", "Al", "Al", "Al", "Ga", "Ga", "Ga", "Ga", "Ga", "Ga", "Ga", "Ga", "Ga", "Ga", "Ga", "Ga", "Ga", "Ga", "Ga", "Ga", "Ga", "Ga", "O", "O", "O", "O", "O", "O", "O", "O", "O", "O", "O", "O", "O", "O", "O", "O", "O", "O", "O", "O", "O", "O", "O", "O", "O", "O", "O", "O", "O", "O", "O", "O", "O", "O", "O", "O", "In", "In", "In", "Al", "Al", "Al", "Ga", "Ga", "Ga", "Al", "Al", "Al", "Ga", "Ga", "Ga", "Ga", "Ga", "Ga", "Ga", "Ga", "Ga", "Ga", "Ga", "Ga"], "cell": [[14.598322, 0.0, 0.0], [0.0, 3.007, 0.0], [5.918213, 0.0, 28.663521]], "positions": [[3.076812, -0.0, 1.085238], [6.532617, 0.0, 5.892857], [9.943368, 0.0, 10.688193], [10.661874, 1.5035, 0.962426], [14.057135, 1.5035, 5.75905], [2.870609, 1.5035, 10.554028], [12.918133, 0.0, 0.99404], [1.703329, 0.0, 5.79515], [5.111631, -0.0, 10.594163], [5.685829, 1.5035, 1.273674], [9.109632, 1.5035, 6.063873], [12.519106, 1.5035, 10.855086], [8.225379, -0.0, 1.244193], [11.63665, 0.0, 6.036872], [15.050545, 0.0, 10.829914], [0.796012, 1.5035, 1.286673], [4.15916, 1.5035, 6.114118], [7.569306, 1.5035, 10.908547], [10.028058, 0.0, 3.407683], [13.441798, 0.0, 8.206516], [16.859789, 0.0, 13.000095], [2.491044, 1.5035, 3.582186], [5.903452, 1.5035, 8.379221], [9.315144, 1.5035, 13.168927], [4.941651, 0.0, 3.804412], [8.360892, 0.0, 8.6064], [11.782218, 0.0, 13.388331], [12.476362, 1.5035, 3.693913], [15.892278, 1.5035, 8.486085], [4.701489, 1.5035, 13.287462], [14.806521, 0.0, 3.755677], [3.617222, 0.0, 8.565792], [7.025162, 0.0, 13.357627], [7.349156, 1.5035, 3.7258], [10.764882, 1.5035, 8.523634], [14.179955, 1.5035, 13.30394], [4.995543, -0.0, 0.035466], [8.441291, 0.0, 4.813889], [11.850841, 0.0, 9.606449], [18.228887, 1.5035, 28.643367], [1.1051, 1.5035, 4.777372], [4.516372, 1.5035, 9.571155], [13.084966, 0.0, 4.751723], [16.496586, 0.0, 9.556625], [5.30645, 0.0, 14.352173], [5.579718, 1.5035, 4.81769], [8.995124, 1.5035, 9.620892], [12.418621, 1.5035, 14.405107], [14.536585, 0.0, 1.884388], [3.307775, 0.0, 6.706203], [6.7191, 0.0, 11.498168], [7.384575, 1.5035, 1.882142], [10.800948, 1.5035, 6.681502], [14.210441, 1.5035, 11.464575], [3.31682, 0.0, 2.941563], [6.736841, 0.0, 7.749718], [10.153566, 0.0, 12.543368], [10.882146, 1.5035, 2.805982], [14.293756, 1.5035, 7.601145], [3.110505, 1.5035, 12.391906], [13.367607, 0.0, 15.47155], [16.750992, 0.0, 20.218028], [5.580787, -0.0, 24.977224], [6.279527, 1.5035, 15.346979], [9.724365, 1.5035, 20.105117], [13.151001, 1.5035, 24.86466], [8.524428, -0.0, 15.379971], [11.981316, 0.0, 20.133887], [15.411849, 0.0, 24.888843], [15.917106, 1.5035, 15.648756], [4.7343, 1.5035, 20.412548], [8.163127, 1.5035, 25.176896], [3.855867, 0.0, 15.638716], [7.284197, 0.0, 20.399953], [10.707967, -0.0, 25.160822], [10.983994, 1.5035, 15.675737], [14.462575, 1.5035, 20.404782], [17.890754, 1.5035, 25.164236], [5.664632, -0.0, 17.787908], [9.090071, 0.0, 22.543817], [12.509513, -0.0, 27.304564], [12.756662, 1.5035, 17.926009], [16.183967, 1.5035, 22.684205], [19.609452, 1.5035, 27.448126], [15.215956, -0.0, 18.234619], [18.63627, 0.0, 22.986671], [7.454558, -0.0, 27.760287], [8.122551, 1.5035, 18.061689], [11.546308, 1.5035, 22.823437], [14.975557, 1.5035, 27.577542], [10.458196, -0.0, 18.123294], [13.888627, 0.0, 22.868122], [17.318024, -0.0, 27.630444], [17.526709, 1.5035, 18.110271], [6.351922, 1.5035, 22.866446], [9.775244, 1.5035, 27.641292], [15.262986, 0.0, 14.387381], [4.058456, 0.0, 19.162685], [7.487996, -0.0, 23.92523], [7.927581, 1.5035, 14.361242], [11.374889, 1.5035, 19.118966], [14.802695, 1.5035, 23.879581], [8.74418, -0.0, 19.120568], [12.172158, 0.0, 23.869921], [15.60124, -0.0, 28.628982], [15.843836, 1.5035, 19.180224], [19.267128, 1.5035, 23.931572], [2.165464, 1.5035, 0.039306], [10.141243, -0.0, 16.269397], [13.612467, 0.0, 21.001978], [17.04002, -0.0, 25.764187], [17.605112, 1.5035, 16.265721], [6.429924, 1.5035, 21.020462], [9.858944, 1.5035, 25.792539], [13.619027, -0.0, 17.329381], [17.038117, 0.0, 22.075223], [5.861843, -0.0, 26.836653], [6.522983, 1.5035, 17.184524], [9.950547, 1.5035, 21.944301], [13.372968, 1.5035, 26.708192]]}}, "run_times": ["r²SCAN relaxation of a strained layer in the DFT code, 2 runs (20 atoms): 78 to 139 s each on 16 vCPUs (AMD EPYC, Intel Xeon).", "r²SCAN bands and permittivity of a strained layer in the DFT code, 2 runs (20 atoms): 109 to 136 s each on 16 vCPUs (Intel Xeon).", "r²SCAN, HSE06, dielectric-dependent hybrid and spin–orbit levels of a strained layer in the DFT code, 2 runs (20 atoms): 53 to 86 s each on 16 vCPUs (AMD EPYC, Intel Xeon).", "r²SCAN relaxation of the superlattice (120 atoms): 84 s on 16 vCPUs (AMD EPYC)."]}